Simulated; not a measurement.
{"film": "amorphous In–Ga–Zn oxide (In:Ga:Zn = 1:3:6)", "defect": "one Cl in place of an O", "series": "Cl atoms in place of O in amorphous In–Ga–Zn oxide (In:Ga:Zn = 1:3:6), from site to site", "method": "Plane-wave PAW DFT in our DFT code, at the one k-point (¼, ¼, ¼) and at the film's own fixed lattice. r²SCAN found the structures, with the middle of a smooth cutoff at 330 eV in the searches and then at 540 eV. HSE06, DD-PBE0 and HISS are single points at those structures, at 510 eV. DD-PBE0 has 1/ε∞ = 0.288 of exact exchange, by the film's calculated ε∞, and HISS is a double range-separated hybrid. An even number of electrons was relaxed without spin, and then tested for a lower magnetic state in r²SCAN, but not in the hybrids. \"HSE06, relaxed\" is no single point, but has each structure converged again in HSE06. At each charge DFT relaxed starting structures about the site. Where a first round of those gave a form of the wanted sort, with an even number of electrons, a learned potential proposed more. The lowest form of that sort was taken, which needn't be the lowest in the cell. Where hops were searched, it then settled, step by step, into any lower minimum that it reaches with its charge kept, either over less than 0.2 eV or, if that minimum is no hop away, by a way no higher than its lowest hop. The film wasn't annealed about it. At +1 it's the ion Cl⁻ at the chosen O's site, or within 2.5 Å of it. At −1, r²SCAN searched for a form that traps two further electrons on metals, of which one lies within 4.2 Å of that site or of the ion. Where there is none, or the level (+1/−1) lies over the conduction edge, it's a shallow donor as far as this search shows, and any such trap is at most metastable. Its starts had the ion at or beside its site, so that form and level are for an ion that has had no time to diffuse away. Parting into a neutral vacancy and a distant ion is often lower, and is estimated apart, where both were calculated. That adds the vacancy's formation energy to that of the added ion that is its cell's lowest in r²SCAN, with no interaction or barrier. Charge 0 wasn't searched, since all three traps of one electron that we tested gave it to the band in a larger cell. A formation energy has the Fermi level at the same method's conduction edge, counts Cl from ½Cl₂ and O from ½O₂ at rest, and has Kumagai and Oba's correction for a charge's images. A level (q/q′) is the Fermi level at which those charges' lowest forms tie. Unless they say otherwise, levels are counted from the same method's conduction edge in the perfect cell, with its atoms at rest, so a positive one is in the band. The valence edge is that cell's highest filled level, and a level under it means that the holes would rather be in the band. Two charges' forms may lie at different places, and what is calculated from both then includes the energy of that move. The edges are from a 2×2×2 mesh through Γ. Electrons that spread over more than a quarter of the atoms are the band's, and give no value. Atoms' charges and spins, lengths and harmonic wavenumbers are r²SCAN's, the last with all but the defect's own atoms held. A free energy adds the ideal gases, those atoms' modes and an O₂'s spin states, less the chosen O's three modes for each O of the film that those atoms include or replace, and no other change in the film's vibrations or edges. To see whether the glass itself had relaxed, each of r²SCAN's forms was undone and relaxed, which can miss a gain. A form one hop away wasn't, and may include one. It's the end of a hop that was recorded, and others may end lower. In, Ga and Zn count as bonded to O, F or N within 2.65, 2.35 and 2.5 Å, and to Cl within 0.35 more. Two anions are bonded within 2.1 Å, or 2.3 with Cl. A metal's count of O leaves out an added O₂. Its bond to O is broken or made if it passes that length by 0.15 Å on both sides. Coordinates are in Å from the middle of the defect's anions, or from the O that has most of a lone hole, as are a form's distances to the chosen site and to other forms. The film's change leaves out any atom that is added or taken out, with its bonds.", "film's_making": "The film is modelled by 8 cubic, periodic and stoichiometric cells of 154 atoms, with no surface and no hydrogen of their own. A learned potential cooled each from a melt, at 10 K/ps from 1,900 to 700 K, at no pressure. r²SCAN relaxed the cells to zero pressure, though a cube keeps a shear stress of about 1 GPa, and aged them: it put a vacancy (neutral, and +2) or a proton at each O, or a hydride beside each metal atom, relaxed, undid that and relaxed again, and kept any form that was over 0.04 eV lower with no O–O or metal–metal bond. A wider search can still find lower ones. A sputtered or ALD film isn't made so, and its structure may differ.", "known_errors": "At 30 sites of ten such defects in three compositions, r²SCAN's search was repeated with up to twice the starts and other random shakes. Of their 55 forms, 51 kept their energy within 0.05 eV. The other four differed by 0.3 to 0.5 eV (20 to 35% of r²SCAN's mean gap), two each way, so a search can miss a lower form. The two that fell were among the five traps beside F or Cl, so the level (+1/−1) may well be too high, there by 0.15 eV. In cells four times as large, relaxed again in r²SCAN at the lower cutoff and with no new search, 55 formation energies moved by 0.13 eV, and 39 levels by 0.12 (root mean squares; both about 9% of that gap). Those of charged added O, of two holes and of two trapped electrons moved by up to 0.5. At the same structures, 16 r²SCAN levels differed in VASP by 0.04 eV, and 47 formation energies by 0.08 (root mean squares; 3 and 6% of that gap). At 15 sites this defect's formation energy at +1 was higher there, by 0.13 eV (9%) on average, for a reason that we haven't traced. From each method's conduction edge, 27 two-electron levels of added O, and of N, F or Cl in an O's place, lay on average 0.60 eV higher in r²SCAN than in the RPA with G₀W₀'s edge, and 0.42 higher in HSE06 (20 and 14% of G₀W₀'s gap). DD-PBE0's and HISS's differed from the RPA's by 2 and 4% of it (root mean squares).", "lab_check": "No energy or level of this defect in an amorphous film was compared with a measurement, so those and their trends with composition are unchecked. In crystals, the enthalpies of making ZnCl₂, GaCl₃ and InCl₃ from their metals' oxides and Cl₂, with O₂ given off, were compared with measured ones, at 298 K and with r²SCAN's harmonic modes. HSE06's were 0.06 eV off for each Cl (a root mean square; 25% of these small enthalpies), within our bar of 0.2 eV, r²SCAN's 28%, DD-PBE0's 24% and HISS's 9%. HSE06's changes between metals were off by 12% of the measured changes, within our bar of 50%. None has dispersion, which would lower these open crystals, so errors may cancel there. HSE06's gap of amorphous InGaZnO₄ is 21% under measured ones, and DD-PBE0's and HISS's are 8 to 9% over.", "cell": {"atoms": "In7 Ga21 Zn42 O84", "side_Å": 12.59, "film's_density_g/cm³": 5.44}, "site": "cell 7, site 91 (Zn4), an O that was chosen at random, apart from its cell's others", "that_O_in_the_perfect_film": {"its_metals_(and_how_many_O_each_has)": "Zn at 1.93 Å (4 O), Zn at 1.98 Å (4 O), Zn at 2.00 Å (4 O), Zn at 2.11 Å (4 O)", "Bader_charge_e": -1.26, "electron's_potential_energy_over_the_mean_at_O_eV": -0.01, "atoms_within_3.5_Å_of_it_xyz": "O 0.00 0.00 0.00; Zn 0.58 1.18 -1.42; Zn 1.06 0.62 1.55; Zn -1.97 0.28 0.21; Zn 0.69 -1.63 -1.15; O 2.47 -0.91 -1.31; O 2.34 -0.73 1.87; O -0.73 -1.94 -2.42; O -2.81 -0.75 -1.34; O -0.33 0.83 -3.10; O -0.37 2.94 -1.28; O -2.55 -0.53 1.90; O -2.54 2.14 0.21; O 0.16 1.01 3.25; Ga -1.75 -0.39 -3.00"}, "cell's_gap_eV": {"r²SCAN": 1.67, "HSE06": 2.87, "DD-PBE0": 3.94, "HISS": 3.77, "HSE06, relaxed": 2.91}, "calculated_static_permittivity_in_the_correction": 11.7, "charges": [{"charge": "+1", "starting_structures": "22", "it_is": "a chloride ion", "its_anions": [{"atom": "Cl", "its_metals_(and_how_many_O_each_has)": "Zn at 2.30 Å (3 O), Zn at 2.39 Å (3 O), Zn at 2.54 Å (4 O), Zn at 2.74 Å (3 O)", "Bader_charge_e": -0.63}], "from_the_chosen_site_Å": 0.28, "film's_change": {"furthest_move": "Zn by 0.64 Å", "move_over_0.5_Å": "2 Zn"}, "atoms_within_3.5_Å_xyz": "Cl 0.00 0.00 0.00; Zn 0.77 1.33 -1.71; Zn 1.46 0.92 1.66; Zn -2.50 0.50 0.02; Zn 1.01 -1.73 -1.87; O 2.56 -0.57 1.69; O -2.60 -0.34 1.74; O 2.60 -0.78 -1.60; O -2.76 -0.65 -1.58; O -0.68 -1.88 -2.68; O 0.26 1.19 3.13; O -0.24 3.03 -1.49; O -0.20 0.88 -3.29; O -2.49 2.39 -0.03", "its_own_atoms'_wavenumbers_cm⁻¹": [237, 219, 152], "formation_energy_eV": {"r²SCAN": 0.9, "HSE06": 1.28, "DD-PBE0": 1.68, "HISS": 1.62, "HSE06, relaxed": 1.3}, "of_which_the_images'_correction_in_r²SCAN_eV": 0.12, "to_add_for_a_free_energy_eV": {"against": "1 bar of Cl₂ and 0.2 bar of O₂", "100 °C": -0.04}}, {"charge": "−1", "starting_structures": "37, of which 23 shared their charge with a band, or had no bond to hold it", "it_is": "a chloride ion, with two electrons trapped near it", "its_anions": [{"atom": "Cl", "its_metals_(and_how_many_O_each_has)": "Zn at 2.28 Å (3 O), Zn at 2.56 Å (3 O), Zn at 2.63 Å (3 O), Zn at 2.71 Å (3 O)", "Bader_charge_e": -0.66}], "trapped_electrons": {"of_the_highest_filled_level": "Zn with 3 O has 15% (and gains 0.42 e), In with 5 O has 13% (and gains 0.50 e), Zn with 3 O has 11% (and gains 0.29 e)", "closest_of_those_metals": "Zn–Zn at 2.70 Å, against 3.22 in the perfect film"}, "from_the_chosen_site_Å": 0.27, "film's_change": {"furthest_move": "O by 2.13 Å", "move_over_0.5_Å": "6 O and 4 Zn", "bonds_broken": "4 Zn–O", "bonds_made": "4 Zn–O"}, "atoms_within_3.5_Å_xyz": "Cl 0.00 0.00 0.00; Zn 0.73 1.37 -1.67; Zn -2.52 0.44 0.00; Zn 1.83 0.62 1.78; Zn 1.01 -1.69 -1.85; O -2.61 -0.38 1.73; O 2.65 -0.85 -1.55; O 0.35 1.10 3.03; O -2.80 -0.68 -1.60; O -0.65 -1.83 -2.69; Zn 3.12 -1.27 0.35; O -0.21 0.91 -3.28; O -2.49 2.35 -0.05; O -0.25 3.07 -1.52", "its_own_atoms'_wavenumbers_cm⁻¹": [241, 179, 137], "trapped_electrons'_Kohn–Sham_level_from_the_conduction_edge_eV": {"r²SCAN": -0.5, "HSE06": -1.22, "DD-PBE0": -2.18, "HISS": -1.76, "HSE06, relaxed": -1.22}, "formation_energy_eV": {"r²SCAN": 3.19, "HSE06": 3.2, "DD-PBE0": 2.76, "HISS": 3.13, "HSE06, relaxed": 3.17}, "of_which_the_images'_correction_in_r²SCAN_eV": 0.07, "to_add_for_a_free_energy_eV": {"against": "1 bar of Cl₂ and 0.2 bar of O₂"}}], "between_the_charges'_forms_in_r²SCAN_Å": {"+1 and −1": 0.0}, "levels_from_the_conduction_edge_eV": {"(+1/−1)": {"r²SCAN": 1.14, "HSE06": 0.96, "DD-PBE0": 0.54, "HISS": 0.75, "HSE06, relaxed": 0.94}}, "stablest_of_these_charges_at_the_conduction_edge,_before_any_hop": {"r²SCAN": "+1", "HSE06": "+1", "DD-PBE0": "+1", "HISS": "+1", "HSE06, relaxed": "+1"}, "those_methods_agree_on_it": true, "formation_energy_of_this_site's_bare_vacancy,_before_any_settling_elsewhere,_by_charge_eV": {"+2": {"r²SCAN": 4.34, "HSE06": 4.76, "DD-PBE0": 5.71, "HISS": 5.81, "HSE06, relaxed": 4.79}, "0": {"r²SCAN": 3.73, "HSE06": 3.6, "DD-PBE0": 3.68, "HISS": 4.02, "HSE06, relaxed": 3.6}}, "energy_of_filling_it_from_½Cl₂,_with_electrons_at_the_conduction_edge_eV": {"from charge 0 to +1": {"r²SCAN": -2.83, "HSE06": -2.33, "DD-PBE0": -2.0, "HISS": -2.4, "HSE06, relaxed": -2.3}, "from charge +2 to +1": {"r²SCAN": -3.44, "HSE06": -3.48, "DD-PBE0": -4.03, "HISS": -4.19, "HSE06, relaxed": -3.5}}, "if_it_parts_into_that_vacancy_and_a_distant_ion": {"added_ions_compared_in_this_cell": 1, "formation_energy_of_the_lowest_at_−1_eV": {"r²SCAN": -1.37, "HSE06": -1.31, "DD-PBE0": -1.81, "HISS": -1.81, "HSE06, relaxed": -1.33}, "its_sum_with_the_neutral_vacancy's_eV": {"r²SCAN": 2.36, "HSE06": 2.3, "DD-PBE0": 1.87, "HISS": 2.2, "HSE06, relaxed": 2.27}, "that_sum_over_the_searched_form_at_−1_eV": {"r²SCAN": -0.83, "HSE06": -0.91, "DD-PBE0": -0.89, "HISS": -0.92, "HSE06, relaxed": -0.91}, "level_(+1/−1)_with_that_sum,_from_the_conduction_edge_eV": {"r²SCAN": 0.73, "HSE06": 0.51, "DD-PBE0": 0.09, "HISS": 0.29, "HSE06, relaxed": 0.49}}, "notes": ["At charge −1, in r²SCAN, the highest filled level lies within 0.55 eV of the conduction edge, so in a larger cell the band may take its electrons.", "In r²SCAN, HSE06, DD-PBE0, HISS and relaxed HSE06 it's a shallow donor here, unless the ion can leave its site behind, and this form at −1 is at most metastable."], "note_on_the_runs": "A run of rough relaxations has up to four, with the time of all and the steps of the longest.", "run_times": ["rough r²SCAN relaxations of a search, in our DFT code, 26 runs (154 atoms): 71 to 1,847 s each on 4 vCPUs (AMD EPYC, Intel Xeon).", "relaxations with a learned potential, and not DFT (154 atoms): 5 s on one shared H100.", "r²SCAN relaxation and single point, in our DFT code, 3 runs (154 atoms): 123 to 199 s each on 8 vCPUs (AMD EPYC).", "single points in HSE06, DD-PBE0, HISS, with the search for lower states, in our DFT code, 2 runs (154 atoms): 46 to 64 s each on one H100.", "HSE06 relaxation and single point, in our DFT code, 2 runs (154 atoms): 28 to 30 s each on one H100.", "r²SCAN force constants by finite differences, in our DFT code, 3 runs (154 atoms): 191 to 245 s each on 8 vCPUs (AMD EPYC).", "the molecule Cl₂ in each method, with its modes, in our DFT code (2 atoms): 319 s on 8 vCPUs (Intel Xeon).", "the molecule O₂ in each method, in our DFT code (2 atoms): 270 s on 8 vCPUs (AMD EPYC).", "rough r²SCAN relaxations of a search, in our DFT code (154 atoms): 41 s on 8 vCPUs (AMD EPYC).", "r²SCAN relaxation and single point, in our DFT code (154 atoms): 21 s on one H200.", "single points in HSE06, DD-PBE0, HISS, with the search for lower states, in our DFT code (154 atoms): 49 s on one H200.", "HSE06 relaxation and single point, in our DFT code (154 atoms): 24 s on one H200.", "single points in r²SCAN, HSE06, DD-PBE0, HISS, with the search for lower states, in our DFT code (154 atoms): 91 s on one H200.", "single points in HSE06, with the search for lower states, in our DFT code (154 atoms): 38 s on one H200."]}